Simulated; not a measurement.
{"formula": "Rb3Mn2H9", "space_group": "R-3c", "property": "band gap", "method": {"name": "HSE06, without phonons or spin–orbit coupling", "program": "dft", "known_error": "In our tests on 44 magnetic insulators of 3d metals, HSE06 missed the measured gap, mostly an edge of absorption, by 0.7 eV on average, and was usually too wide."}, "notes": ["Whether the gap is direct is judged in the zone of the magnetic cell, which is twice as large as the crystal's primitive cell and folds its bands.", "Excitations within a partly filled d shell can absorb light far below this gap.", "The remaining notes are on the crystal's structure and ground state.", "r²SCAN can choose the wrong magnetic order, or give one to a crystal that really has none."], "values": {"band_gap_eV": 2.53, "gap_type": "direct", "least_direct_gap_eV": 2.53}, "structure": {"cell": {"a": 10.37, "c": 14.552}, "sites": [["Rb", "18e", 0.346, 0, 0.25], ["Mn", "12c", 0, 0, 0.1579], ["H", "18e", 0.8865, 0, 0.25], ["H", "36f", 0.0046, 0.1519, 0.3922]], "relaxed_in": "r²SCAN", "starting_structure": "a calculated one from the Alexandria database"}, "ground_state": {"method": "r²SCAN", "program": "dft", "energy_above_hull_meV_per_atom": 7, "band_gap_eV": 1.76, "magnetic_order": "antiferromagnetic"}, "run_times": {"this_property": ["HSE06 single point with band energies (56 atoms, 12 k-points, bands at 7 k-points, spin-polarised): 3.0 min on 32 vCPUs (Intel Xeon)."]}}